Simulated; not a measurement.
{"formula": "C14H13N3OS", "space_group": "P-1", "property": "refractive index and optical absorption", "method": {"name": "r²SCAN+rVV10 by independent particles, moved to HSE06's gap, without excitons, local fields, phonons or spin–orbit coupling", "program": "dft", "known_error": "In our tests on three crystals of molecules or rare-gas atoms the refractive index was 6 to 9% too high, partly because their relaxed cells are denser than the measured ones."}, "notes": ["Local fields, which are strong in a molecule or a molecular ion, would lower the index most along its bonds, and can halve the birefringence, though they hardly changed a carbonate's.", "The onsets rest on HSE06's gap, which is too narrow in such crystals, and leave out excitons, which lower a real edge and so take back much of that error, or reverse it. In our two tests, that gap lay 0.3 and 0.4 eV above the measured edge of absorption.", "The remaining notes are on the crystal's structure and ground state.", "In a crystal of molecules, the gap in r²SCAN+rVV10 was typically 35 to 45% narrower than by G₀W₀ in our tests."], "structure": {"cell": {"a": 8.356, "b": 8.587, "c": 8.692, "alpha": 94.42, "beta": 92.86, "gamma": 93.15}, "sites": [["C", "2i", 0.0259, 0.2019, 0.1524], ["C", "2i", 0.0283, 0.4999, 0.3022], ["C", "2i", 0.0748, 0.5397, 0.8267], ["C", "2i", 0.0771, 0.6895, 0.9025], ["C", "2i", 0.1278, 0.2415, 0.2819], ["C", "2i", 0.13, 0.3908, 0.3569], ["C", "2i", 0.1627, 0.0509, 0.6312], ["C", "2i", 0.1752, 0.7367, 0.0471], ["C", "2i", 0.2246, 0.0981, 0.7792], ["C", "2i", 0.3606, 0.0296, 0.834], ["C", "2i", 0.3608, 0.8799, 0.5904], ["C", "2i", 0.3943, 0.6519, 0.2174], ["C", "2i", 0.4294, 0.9175, 0.7393], ["C", "2i", 0.4364, 0.7624, 0.4834], ["H", "2i", 0.0249, 0.0857, 0.0947], ["H", "2i", 0.0308, 0.6168, 0.3593], ["H", "2i", 0.0542, 0.099, 0.5856], ["H", "2i", 0.1502, 0.4523, 0.8697], ["H", "2i", 0.1653, 0.1836, 0.8504], ["H", "2i", 0.2034, 0.1539, 0.3249], ["H", "2i", 0.2108, 0.4222, 0.4576], ["H", "2i", 0.2657, 0.8237, 0.3127], ["H", "2i", 0.3454, 0.5757, -0.0073], ["H", "2i", 0.4116, 0.0648, 0.9493], ["H", "2i", 0.4335, 0.6479, 0.5315], ["H", "2i", 0.4361, 0.2039, 0.5254], ["H", "2i", 0.465, 0.14, 0.2223], ["O", "2i", 0.1389, 0.846, 0.1362], ["N", "2i", 0.2298, 0.9451, 0.5373], ["N", "2i", 0.3054, 0.65, 0.0784], ["N", "2i", 0.3556, 0.7504, 0.3323], ["S", "2i", 0.4574, 0.4715, 0.7659]], "relaxed_in": "r²SCAN+rVV10", "starting_structure": "a measured one from the Crystallography Open Database"}, "values": {"refractive_index_at_long_wavelengths": 1.83, "electronic_permittivity": 3.33, "refractive_index_at_589_nm": 1.88, "refractive_index_at_589_nm_by_polarisation": {"at 52° from a": 1.57, "at 36° from c": 1.99, "at 39° from a": 2.05}, "birefringence_at_long_wavelengths": 0.427, "birefringence_at_589_nm": 0.485, "abbe_number": 19, "onset_of_direct_absorption_at_1_per_μm_eV": 3.71, "onset_above_band_gap_eV": 0.28, "onset_of_direct_absorption_at_10_per_μm_eV": 4.06, "direct_absorption_at_589_nm_per_μm": 0, "efficiency_of_an_ideal_solar_cell_0.5_μm_thick_by_direct_absorption_percent": 0.7}, "ground_state": {"method": "r²SCAN+rVV10", "program": "dft", "energy_above_hull_meV_per_atom": 191, "magnetic_order": "none"}, "notes_on_the_results": {"notes": ["Every transition is moved up by 0.84 eV, which makes the least direct gap 3.49 eV, as in HSE06. The band gap in HSE06 is 3.43 eV, and without phonons nothing is absorbed between the two.", "The transition across r²SCAN+rVV10's least direct gap, at Γ, is forbidden or nearly so: its Kane energy 2|p|²/m is under 0.01 eV. The first transition at that point whose mean Kane energy is 1 eV or more lies 1.63 eV higher.", "Some polarisation reaches 1 per μm at 3.54 eV, and at 3.97 eV all of them do, a spread of 0.43 eV. The first polarisation lies at 42° from c and the last at 44° from b, 66° apart. In between, the strongest absorption falls back to 0.55 per μm, at 3.68 eV.", "Up to 10 eV, the mean ε₂, smoothed by 0.1 eV, has peaks of 0.89 at 4.1 eV, 3.4 at 5.0 eV, 3.7 at 5.6 eV and 4.0 at 6.4 eV.", "The remaining notes are on the crystal's structure and ground state.", "Its volume ends 7% smaller than in the measured structure from which it began. The calculation leaves out thermal and zero-point expansion."]}, "run_times": {"this_property": ["HSE06 single point with band energies (64 atoms, 16 k-points, bands at 1 k-point): 85 s on 32 vCPUs (Intel Xeon).", "r²SCAN+rVV10 single point with independent-particle optics (64 atoms, 36 k-points, 248 bands, k·p interpolation between the k-points): 91 s on 16 vCPUs (Intel Xeon).", "r²SCAN+rVV10 single point with independent-particle optics (64 atoms, 36 k-points, 1 k-point for the optics, 89 empty bands): 67 s on 16 vCPUs (Intel Xeon).", "Together these used 87 vCPU-minutes."]}}